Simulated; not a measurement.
{"formula": "C5H16N2O11S2U", "space_group": "P-1", "property": "Bader charges", "method": {"name": "r²SCAN+rVV10, with Bader's analysis of the density", "program": "our DFT code", "known_error": "In our tests on over 100 crystals, our DFT code's and VASP's mean charges of an element differed by 0.01 e in the median, and by about 0.3 e at most, in perchlorates, where our DFT code's match a calculation with all the electrons."}, "notes": ["Sites are numbered by element in the order of the structure's list, and are given only where an element's atoms differ by 0.05 e or more.", "A Bader charge is not an oxidation state: in a salt it's usually smaller, and in an alloy it also counts how the atoms share the space.", "Our own script averages the atoms' charges, and gives any maximum of the density on a bond between two like atoms of a non-metal or metalloid to those atoms.", "The values leave out spin–orbit coupling.", "The remaining notes are on the crystal's structure and ground state.", "The gap in r²SCAN+rVV10 is typically 20 to 30% too narrow, by our tests.", "With spin–orbit coupling a gap in r²SCAN+rVV10 is usually too narrow, so it needn't be nearer the real one than the gap without."], "caution": "The crystal's structure or ground state is in some doubt; see the notes after the results.", "structure": {"cell": {"a": 7.887, "b": 8.026, "c": 10.936, "alpha": 72.7, "beta": 82.4, "gamma": 78.57}, "sites": [["N", "2i", 0.0595, 0.2639, 0.2487], ["N", "2i", 0.4155, 0.2767, 0.2771], ["H", "2i", 0.0025, 0.6564, 0.6945], ["H", "2i", 0.0136, 0.7457, 0.2045], ["H", "2i", 0.0054, 0.8803, 0.8654], ["H", "2i", 0.019, 0.3252, 0.6442], ["H", "2i", 0.0842, 0.4827, 0.0876], ["H", "2i", 0.0884, 0.0443, 0.4113], ["H", "2i", 0.1468, 0.8778, 0.7226], ["H", "2i", 0.1589, 0.687, 0.8567], ["H", "2i", 0.2239, 0.2808, 0.0803], ["H", "2i", 0.2309, 0.0233, 0.2746], ["H", "2i", 0.2449, 0.2692, 0.441], ["H", "2i", 0.2548, 0.5234, 0.245], ["H", "2i", 0.3871, 0.0674, 0.4446], ["H", "2i", 0.3927, 0.4909, 0.1098], ["H", "2i", 0.486, 0.1961, 0.2233], ["H", "2i", 0.5068, 0.3175, 0.3165], ["U", "2i", 0.3789, 0.2516, 0.7505], ["C", "2i", 0.0727, 0.8006, 0.803], ["C", "2i", 0.1693, 0.3672, 0.1414], ["C", "2i", 0.1721, 0.1122, 0.3329], ["C", "2i", 0.3051, 0.1784, 0.3847], ["C", "2i", 0.3087, 0.4289, 0.1907], ["O", "2i", 0.0608, 0.3217, 0.726], ["O", "2i", 0.0749, 0.6865, 0.4925], ["O", "2i", 0.1381, 0.8258, 0.0765], ["O", "2i", 0.2466, 0.0815, 0.9363], ["O", "2i", 0.3176, 0.4504, 0.5515], ["O", "2i", 0.328, 0.7461, 0.5647], ["O", "2i", 0.3436, 0.6848, 0.3581], ["O", "2i", 0.3538, 0.4319, 0.8193], ["O", "2i", 0.3972, 0.9083, 0.1206], ["O", "2i", 0.3956, 0.0747, 0.6798], ["O", "2i", 0.4033, 0.7853, 0.9417], ["S", "2i", 0.2655, 0.6462, 0.4933], ["S", "2i", 0.2964, 0.8942, 0.0177]], "relaxed_in": "r²SCAN+rVV10", "starting_structure": "a measured one from the Crystallography Open Database"}, "values": {"mean_charges_e": {"N": -1.1, "H": 0.25, "U": 3.13, "C": 0.26, "O": -1.31, "S": 4.08}, "charges_of_unlike_sites_e": {"H1": 0.47, "H2": 0.66, "H3": 0.1, "H4": 0.65, "H5": 0.08, "H6": 0.09, "H7": 0.1, "H8": 0.1, "H9": 0.11, "H10": 0.11, "H11": 0.1, "H12": 0.1, "H13": 0.13, "H14": 0.13, "H15": 0.51, "H16": 0.51, "C1": 0.23, "C2": 0.26, "C3": 0.26, "C4": 0.28, "C5": 0.28, "O1": -1.28, "O2": -1.42, "O3": -1.42, "O4": -1.38, "O5": -1.38, "O6": -1.42, "O7": -1.4, "O8": -0.93, "O9": -1.38, "O10": -0.93, "O11": -1.42}, "mean_basin_volumes_Å3": {"N": 9.3, "H": 4.4, "U": 14.4, "C": 8.0, "O": 15.6, "S": 3.4}}, "ground_state": {"method": "r²SCAN+rVV10", "program": "our DFT code", "energy_above_hull_meV_per_atom": 111, "magnetic_order": "none"}, "notes_on_the_results": {"notes": ["The remaining notes are on the crystal's structure and ground state.", "The ground state's band edges weren't searched for again with spin–orbit coupling, so its gap with that may be too wide."]}, "run_times": {"this_property": ["Our DFT code, r²SCAN+rVV10 single point with Bader charges (74 atoms, 75 k-points): 95 s on 16 vCPUs (AMD EPYC)."]}}